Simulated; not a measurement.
{"formula": "Cu3TiTe3Se", "space_group": "R3m", "property": "optical response and colour of a metal", "method": {"name": "r²SCAN+rVV10", "program": "dft", "known_error": "In our tests on 21 metals, its reflectance near 633 nm missed the measured one by 4 percentage points in the median, but by 19 to 28 in copper, TiN and AuAl₂, and in an earlier test by 38 in VN."}, "notes": ["The spectrum is that of independent particles, without local fields or spin–orbit coupling. The free electrons' damping isn't calculated, but taken as 0.1 eV. The transitions between bands are smeared by 0.1 eV, and their lifetimes, which would smooth peaks and dips, are left out.", "A reflectance is a flat surface's at normal incidence, and the colour is that of its mirror reflection in daylight. They and ε are means over polarisations. The film is free-standing and has that mean ε, and the sunlight is AM1.5G. The sphere is far smaller than the wavelength, and a value for a range is a mean over photon energy. The dip is the lowest clear local minimum from 390 to 750 nm, and its place is only rough.", "r²SCAN+rVV10 puts the filled d bands of Cu too high, so any transitions from them begin too low, in a true metal by some tenths of an eV.", "The lowest plasmon is taken as the first energy at which ε₁ rises through zero with an ε₂ under 2, or under 5 if that zero is sharp. The strongest peak of energy loss can lie far higher. Over 8 eV ε₁ often grazes zero, so the plasmon can be many eV wide, and another zero could have counted. Its energy hasn't been tested against measurement."], "structure": {"cell": {"a": 8.229, "c": 9.925}, "sites": [["Cu", "9b", 0.1629, 0.8371, 0], ["Ti", "3a", 0, 0, 0.1747], ["Te", "9b", 0.1756, 0.8244, 0.2596], ["Se", "3a", 0, 0, 0.9308]], "relaxed_in": "r²SCAN+rVV10", "starting_structure": "a guess, made by putting other elements into another crystal's structure, and relaxing or resizing it with learned potentials"}, "values": {"unscreened_plasma_energy_of_free_electrons_eV": 2.16, "least_unscreened_plasma_energy_over_polarisations_eV": 1.93, "polarisation_of_plasmon_and_onset": "along c", "lowest_plasmon_eV": 16.12, "interband_onset_eV": null, "reflectance_percent": {"450 nm": 32, "550 nm": 39, "633 nm": 35, "650 nm": 33}, "permittivity_at_633_nm": {"ε1": 14, "ε2": 4.9}, "dip_in_reflectance": {"wavelength_nm": 420, "reflectance_percent": 30}, "interband_ε2": {"0.5 eV": 8.6, "0.75 eV": 3.9, "1 eV": 3.9, "1.25 eV": 3.0, "1.5 eV": 1.9, "2 eV": 6.2, "3 eV": 7.7, "5 eV": 6.6}, "colour_CIELAB": {"L*": 68, "a*": -5, "b*": 7, "C*": 9}, "sunlight_absorbed_by_an_opaque_piece_percent": 68, "daylight_through_a_10_nm_film_percent": 37, "width_of_hyperbolic_range_eV": 0.0, "absorption_of_a_small_sphere_in_water_um2_per_um3": {"400 to 700 nm": 11, "700 to 1350 nm": 5.4}, "mean_interband_ε2_from_800_to_2500_nm": 3.9}, "ground_state": {"method": "r²SCAN+rVV10", "program": "dft", "energy_above_hull_meV_per_atom": 27, "magnetic_order": "none"}, "notes_on_the_results": {"notes": ["The DFT code found the electrons' ground state again for the spectrum, with its own PAW datasets, at the structure that an earlier build had relaxed. The spectrum's ε₁ includes, at each photon energy, the part from the empty bands above those that are summed, and from the atoms' cores where their datasets allow that.", "The free electrons' plasma energy is 2.16 eV (1.9 across c and 2.6 along c). The plasmon is given for light polarised along c, where the crystal conducts best. That polarisation's ε₁ first rises through zero at 1.13 eV, but with an ε₂ of 3.5 that is too damped to count as a plasmon. With such a loss a zero counts only if its width is under a fifth of its energy, and this one's width is 0.32 eV. The lowest zero that is sharp, or has little loss, is the plasmon at 16.12 eV.", "Up to 8 eV, the mean ε₂ of the transitions between bands has local peaks of 12 at 2.3 eV, 10 at 3.3 eV and 8.0 at 5.3 eV. For light polarised along c, the ε₂ of the transitions between bands is already over 1 at 0.3 eV, the lowest energy that is looked at, so no onset is given. A clear window, in which it stays under 1 just above the plasmon, is looked for only where the plasmon lies under 5 eV.", "At 633 nm, depending on the polarisation, it reflects 37% across c and 31% along c, a contrast of 6 points.", "Between 0.5 and 5 eV, a small sphere of it in water absorbs with its most prominent peak at 3.76 eV, where its cross-section for each volume is 48 μm² per μm³ and ε is −0.05 + 5.3i for the polarisation that absorbs most. The sphere's plasmon needs ε₁ near −3.5 and a small ε₂.", "From 0.76 eV to 1.12 eV, ε₁ is negative for one polarisation and positive for another, and that is the widest of several such stretches. But to count as hyperbolic it has to be larger in size than ε₂ in both, and no such range is 0.05 eV wide. Within that stretch it comes nearest at 0.83 eV, where ε is 2.5 + 2.9i across c and −5.6 + 6.8i along c."]}, "run_times": {"this_property": ["r²SCAN+rVV10 single point with independent-particle optics (8 atoms, 500 k-points, 60 empty bands, k·p interpolation between the k-points): 30 s on 16 vCPUs (Intel Xeon)."]}}